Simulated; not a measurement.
{"formula": "Gd4Si3S12", "space_group": "P2_1/c", "property": "Mössbauer parameters", "of": {"nucleus": "155Gd"}, "method": {"name": "r²SCAN", "program": "dft", "known_error": "In our tests its isomer shifts missed 17 measured ones by 0.02 mm/s on average, of a range of 0.7."}, "notes": ["The parameters are for atoms at rest. Velocities are for the γ ray of 86.5 keV. The coupling is eQVzz, for the ground level's tabulated quadrupole moment Q of +1270 mb (Stone, IAEA, INDC(NDS)-0833, 2021). A site's number counts its element's sites in the structure's order.", "The isomer shift is against a source in SmPd₃, from the density at the nucleus by a straight line that is fitted to the measured shifts of 17 sites. Thirteen of those sites are in closely related silicides, and none is in an oxide. In our tests on three metals, Vzz was 0.4 to 1.6 times the measured one.", "Spin–orbit coupling is left out, which can move the gradients at and beside Gd. In our tests it moved some heavy elements' by next to nothing, and Bi's in Bi₂Se₃ by over half.", "The gradients are those of the magnetic state, whose order, uneven filling of the orbitals or slight distortion can give a site a gradient or an asymmetry that the structure's symmetry forbids.", "Where the asymmetry is near 1, the signs and Vzz's axis say little.", "The remaining notes are on the crystal's structure and ground state.", "The gap in r²SCAN is typically 20 to 30% too narrow, by our tests.", "r²SCAN can choose the wrong magnetic order, or give one to a crystal that really has none."], "caution": "The crystal's structure or ground state is in some doubt; see the notes after the results.", "structure": {"cell": {"a": 9.966, "b": 11.102, "c": 17.31, "beta": 111.05}, "sites": [["Gd", "4e", 0.0151, 0.0181, 0.1254], ["Gd", "4e", 0.1019, 0.6246, 0.132], ["Gd", "4e", 0.3162, 0.6509, 0.9405], ["Gd", "4e", 0.4675, 0.24, 0.2894], ["Si", "4e", 0.024, 0.2149, 0.7337], ["Si", "4e", 0.2578, 0.6184, 0.5601], ["Si", "4e", 0.3976, 0.0507, 0.618], ["S", "4e", 0.0666, 0.5436, 0.8125], ["S", "4e", 0.0983, 0.7398, 0.4865], ["S", "4e", 0.1079, 0.2117, 0.8637], ["S", "4e", 0.1573, 0.6658, 0.3117], ["S", "4e", 0.1846, 0.2229, 0.191], ["S", "4e", 0.1843, 0.0558, 0.0275], ["S", "4e", 0.1927, 0.0243, 0.5247], ["S", "4e", 0.2642, 0.653, 0.6828], ["S", "4e", 0.381, 0.523, 0.2283], ["S", "4e", 0.4486, 0.064, 0.4061], ["S", "4e", 0.4577, 0.6551, 0.5526], ["S", "4e", 0.476, 0.2268, 0.6276]], "relaxed_in": "r²SCAN", "starting_structure": "a measured one from the Crystallography Open Database"}, "values": {"sites": {"Gd1": {"isomer_shift_mm_per_s": 0.6, "quadrupole_coupling_mm_per_s": 4.52, "Vzz_1e21_V_per_m2": 10.3, "asymmetry": 0.74, "Vzz_axis": "at 59° to its shortest bond (to S)"}, "Gd2": {"isomer_shift_mm_per_s": 0.6, "quadrupole_coupling_mm_per_s": 4.58, "Vzz_1e21_V_per_m2": 10.4, "asymmetry": 0.96, "Vzz_axis": "at 77° to its shortest bond (to S)"}, "Gd3": {"isomer_shift_mm_per_s": 0.62, "quadrupole_coupling_mm_per_s": 3.17, "Vzz_1e21_V_per_m2": 7.21, "asymmetry": 0.77, "Vzz_axis": "at 85° to its shortest bond (to S)"}, "Gd4": {"isomer_shift_mm_per_s": 0.57, "quadrupole_coupling_mm_per_s": 6.44, "Vzz_1e21_V_per_m2": 14.6, "asymmetry": 0.28, "Vzz_axis": "at 74° to its shortest bond (to S)"}}, "mean_isomer_shift_mm_per_s": 0.6}, "ground_state": {"method": "r²SCAN", "program": "dft", "energy_above_hull_meV_per_atom": 0, "magnetic_order": "ferrimagnetic", "kind_of_order_is_decided_in_this_method": false}, "notes_on_the_results": {"notes": ["No hyperfine field is given, since in our tests at Eu and Gd its contact part was 3 to 8 times the whole measured field.", "The remaining notes are on the crystal's structure and ground state.", "The magnetic order is undecided, since the lowest states are too close to rank with confidence."]}, "run_times": {"this_property": ["r²SCAN single point with electric field gradients (76 atoms, 24 k-points, spin-polarised): 5.4 min on 16 vCPUs (AMD EPYC)."]}}